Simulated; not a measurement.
{"formula": "BaMg(CO3)2", "space_group": "R-3", "property": "band gap under pressure", "method": {"name": "r²SCAN, from cells of slightly less and more volume with the shape and atoms relaxed, at 0 K", "program": "dft", "known_error": "In our tests of r²SCAN on nine mostly stiff crystals without moments, the gap's dE/d ln V was on average 1.0 eV from the measured one and its dE/dP 7 meV per GPa, though a soft crystal's error per GPa can be many times that."}, "notes": ["The remaining notes are on the crystal's structure and ground state.", "The gap in r²SCAN is typically 20 to 30% too narrow, by our tests."], "caution": "Some of these results are doubtful; see the notes after them.", "structure": {"cell": {"a": 5.031, "c": 16.669}, "sites": [["Ba", "3a", 0, 0, 0], ["Mg", "3b", 0, 0, 0.5], ["C", "6c", 0, 0, 0.2395], ["O", "18f", 0.0408, 0.4908, 0.9083]], "relaxed_in": "r²SCAN", "starting_structure": "a calculated one from the Alexandria database"}, "values": {"gap_slope_with_pressure_meV_per_GPa": null, "gap_slope_with_log_volume_eV": null, "least_direct_gap_slope_with_log_volume_eV": 1.4, "hydrostatic_bulk_modulus_GPa": 66.7}, "measured": ["Measured on BaMg(CO3)2 (R-3c): bulk modulus 66.2 GPa (single crystal, single-crystal X-ray diffraction in a diamond-anvil cell)."], "ground_state": {"method": "r²SCAN", "program": "dft", "energy_above_hull_meV_per_atom": 2, "band_gap_eV": 4.95, "magnetic_order": "none"}, "notes_on_the_results": {"notes": ["With 2% less and more volume (steps of 0.02 in ln V), and the shape and atoms relaxed, the pressure changes by +1.40 and −1.27 GPa, which is a bulk modulus of 66.7 GPa. Each 1% of volume changes a by 0.12% and c by 0.76%.", "The r²SCAN gap changes by −70 meV when squeezed and by +52 meV when stretched. Those make no single slope, as the top of the valence bands moves to another k-point when stretched. The squeezed side alone gives a dE/d ln V of 3.52 eV and the stretched side 2.58, and neither counts as a result.", "The least direct gap changes by −28 meV when squeezed and by +28 meV when stretched, so its dE/d ln V is 1.40 eV and its dE/dP is −21.0 meV per GPa."]}, "run_times": {"this_property": ["r²SCAN relaxation in a fixed cell, 5 runs (10 atoms, 320 k-points): from 7 s (1 step) to 11 s (5 steps) on 16 vCPUs (Intel Xeon), summing to 41 s.", "r²SCAN single point with band energies, 3 runs (10 atoms, 81 k-points, bands at 51 k-points): 17 to 18 s each on 4 vCPUs (Intel Xeon), summing to 53 s.", "Together these used 14 vCPU-minutes."]}}